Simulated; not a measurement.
{"formula": "CsCu2Br3", "space_group": "Cmcm", "property": "dielectric response", "method": {"name": "r²SCAN perturbation theory for the field, and r²SCAN+rVV10 finite displacements for the vibrations, at 0 K", "program": "dft"}, "notes": ["Our six compounds of Cu had electronic permittivities 15 to 38% too high.", "The indices and the reflectance, at normal incidence, hold well below the gap and above the vibrations, and the polarisability is by Clausius and Mossotti's relation. A single permittivity is a mean over directions, and the single index and the reflectance follow from the mean electronic permittivity. The principal indices are listed lowest first, and the birefringence is their spread.", "Tensors have x along a and y in the plane of a and b, and a Born tensor is that of the atom at its site's listed position, with a row for each direction of the field. An element's sites are numbered in the structure's order.", "The listed frequencies are harmonic, at Γ and transverse, with each degenerate set given once, and a negative one is imaginary. Stability away from Γ wasn't calculated.", "The remaining notes are on the crystal's structure and ground state.", "r²SCAN binds monovalent Cu in halides too weakly against divalent Cu and the metal, by 0.3 to 0.5 eV for each Cu atom in our tests against measurement. So it makes the real CuCl, CuBr and CuI unstable, and halides with less Cu too stable.", "r²SCAN+rVV10 puts Cu's and Ag's filled d levels too high, so such a compound's gap is typically 1 to 2 eV too narrow, and can close."], "caution": "The crystal's structure or ground state is in some doubt; see the notes after the results.", "structure": {"cell": {"a": 9.556, "b": 12.222, "c": 5.733}, "sites": [["Cs", "4c", 0, 0.1679, 0.25], ["Cu", "8e", 0.365, 0, 0], ["Br", "4c", 0, 0.6316, 0.25], ["Br", "8g", 0.2201, 0.8839, 0.25]], "relaxed_in": "r²SCAN+rVV10", "starting_structure": "a measured one from the Crystallography Open Database"}, "values": {"static_permittivity": null, "electronic_permittivity": 3.67, "ionic_permittivity": null, "refractive_index": 1.92, "principal_refractive_indices": [1.885, 1.905, 1.958], "birefringence": 0.073, "reflectance_below_the_gap": 0.099, "electronic_polarisability_Å3_per_formula_unit": 18.8, "static_permittivity_tensor": null, "electronic_permittivity_tensor": [[3.63, 0, 0], [0, 3.55, 0], [0, 0, 3.83]], "born_charges_e": [{"site": "Cs", "mean": 1.42, "tensor": [[1.45, 0, 0], [0, 1.39, 0], [0, 0, 1.41]]}, {"site": "Cu", "mean": 0.93, "tensor": [[0.84, 0, 0], [0, 0.82, -0.06], [0, 0.02, 1.13]]}, {"site": "Br1", "mean": -1.03, "tensor": [[-0.83, 0, 0], [0, -1.02, 0], [0, 0, -1.25]]}, {"site": "Br2", "mean": -1.12, "tensor": [[-1.15, -0.27, 0], [-0.28, -1.0, 0], [0, 0, -1.21]]}], "infrared_active_frequencies_cm-1": [-37, 45, 47, 50, 58, 64, 73, 104, 105, 148, 158, 166, 191], "permittivity_that_each_adds": null, "other_optical_frequencies_cm-1": [-40, 13, 39, 50, 58, 58, 58, 60, 64, 68, 78, 83, 133, 137, 137, 143, 146, 163, 173, 183], "highest_polar_longitudinal_frequency_cm-1": 194}, "ground_state": {"method": "r²SCAN+rVV10", "program": "dft", "energy_above_hull_meV_per_atom": 1, "magnetic_order": "none"}, "notes_on_the_results": {"notes": ["The static permittivity is too unsure to count as a result. A vibration at Γ is imaginary, at 40i cm⁻¹, so in r²SCAN+rVV10 the crystal would distort, unless zero-point motion or heat holds it. The ions' response holds only at a minimum. Moving the atoms along the vibration at 40i cm⁻¹ would lower the space group to P2_1/m. From the electrons and the real vibrations alone, the static permittivity would be 7.29 along a, 7.16 along b and 7.08 along c, with a mean of 7.18.", "The lowest optical vibration's kinetic energy is 67% Cu and 32% Br, and the highest one's 63% Br and 37% Cu.", "By site, the lowest vibration's kinetic energy is 67% Cu, 16% Br1 and 15% Br2.", "The structure's symmetry forbids piezoelectricity.", "The remaining notes are on the crystal's structure and ground state.", "Its volume ends 5% smaller than in the measured structure from which it began, which is beyond the usual error."], "on_the_method": {"known_error": "In our tests against measurements, in r²SCAN, electronic permittivities under 5, in transition metals' compounds, were typically 10% off (4 crystals)."}}, "run_times": {"this_property": ["r²SCAN+rVV10 finite-difference Γ-point phonons with their ground state (12 atoms, 54 k-points): 56 s on 16 vCPUs (AMD EPYC).", "r²SCAN DFPT permittivity and Born charges with their ground state (12 atoms, 54 k-points, further k-points of its own for the field's response): 20 s on 16 vCPUs (AMD EPYC).", "Together these used 20 vCPU-minutes."]}}